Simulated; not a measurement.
{"formula": "Cs3NaCr2Cl9", "space_group": "P-3m1", "property": "effective masses", "method": {"name": "r²SCAN+U+rVV10 without spin–orbit coupling or phonons, as the bare bands' conductivity masses, averaged over each edge's carriers at 300 K", "program": "The DFT code and BoltzTraP2 26.3.1", "known_error": "We have no test on magnets, whose masses depend strongly on the functional and the U."}, "notes": ["A carrier's mass is the harmonic mean over directions.", "The distance to the next band is the least at one k-point, among the states within 0.1 eV of the edge.", "The masses are averaged over magnetic domains.", "A density-of-states mass is that of one band with both spins which would hold as many carriers.", "The moments are held in their order, which a real crystal may have lost at 300 K. Another order, even of nearly the same energy, can halve or double a heavy mass.", "These masses can depend strongly on the U, and with the same U two codes differed by a quarter in one of our tests. Real carriers in such a crystal may hop as small polarons, which are left out.", "The remaining notes are on the crystal's structure and ground state.", "In our tests on five chlorides and bromides, the gap in r²SCAN with a U was up to 1.5 eV too narrow.", "r²SCAN+U+rVV10 can choose the wrong magnetic order, or give one to a crystal that really has none."], "caution": "Some of these results are doubtful; see the notes after them.", "values": {"electron_mass_mₑ": 0.77, "electron_masses_by_direction_mₑ": {"in the ab plane": 0.68, "along c": 1.1}, "electron_density_of_states_mass_mₑ": 0.6, "effective_density_of_conduction_states_at_300_K_per_cm3": 1.2e+19, "conduction_bottom_at": "L", "distance_to_the_next_conduction_band_of_its_spin_eV": 0.18, "distance_to_the_conduction_bottom_of_the_other_spin_eV": 2.25, "hole_mass_mₑ": 2.3, "hole_masses_by_direction_mₑ": {"in the ab plane": 2.3, "along c": 2.4}, "hole_density_of_states_mass_mₑ": 2.0, "effective_density_of_valence_states_at_300_K_per_cm3": 6.9e+19, "valence_top_at": "L", "distance_to_the_next_valence_band_of_its_spin_eV": 1.53, "distance_to_the_valence_top_of_the_other_spin_eV": 1.92}, "structure": {"cell": {"a": 7.159, "c": 8.832}, "sites": [["Cs", "1a", 0, 0, 0], ["Cs", "2d", "1/3", "2/3", 0.3403], ["Na", "1b", 0, 0, 0.5], ["Cr", "2d", "1/3", "2/3", 0.8375], ["Cl", "3e", 0.5, 0, 0], ["Cl", "6i", 0.1754, 0.8246, 0.6845]], "relaxed_in": "r²SCAN+U+rVV10 (U = 1 eV on Cr)", "starting_structure": "a calculated one from the Alexandria database"}, "ground_state": {"method": "r²SCAN+U+rVV10", "program": "dft", "energy_above_hull_meV_per_atom": 23, "magnetic_order": "ferromagnetic"}, "notes_on_the_results": {"notes": ["The gap of these bands, 0.26 eV, is well under HSE06's, 0.49, but HSE06 can overstate the gaps of such compounds, so either may be the nearer.", "The real crystal may be a metal, without these band edges.", "The remaining notes are on the crystal's structure and ground state.", "In its magnetic order, a distortion strains the crystal by up to 0.9% and shifts atoms by up to 0.05 Å, which is averaged out in the structure that is given."]}, "run_times": {"this_property": ["r²SCAN+U+rVV10 single point with band energies, 6 runs (15 atoms, 120 k-points, spin-polarised): from 35 s (bands at 149 k-points) to 2.3 min (bands at 320 k-points) on 16 vCPUs (Intel Xeon), summing to 7.1 min.", "BoltzTraP2, band interpolation and Boltzmann transport (15 atoms, 3 bands, 706 irreducible k-points): 34 s on 4 vCPUs (AMD EPYC).", "Together these used 1.9 vCPU-hours."]}}